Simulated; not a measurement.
{"formula": "RbZnP3O9", "space_group": "R32", "property": "electronic permittivity and Born charges", "method": {"name": "HSE06 perturbation theory, with the ions held, on the structure from r²SCAN", "program": "dft", "known_error": "In our tests of HSE06 on 19 crystals without moments, the electronic permittivity was typically 2% from the measured one, and at worst 35% too low."}, "notes": ["The indices and the reflectance, at normal incidence, hold well below the gap and above the vibrations, and the polarisability is by Clausius and Mossotti's relation. A single permittivity is a mean over directions, and the single index and the reflectance follow from the mean electronic permittivity. The principal indices are listed lowest first, and the birefringence is their spread.", "Tensors have x along a and y in the plane of a and b, and a Born tensor is that of the atom at its site's listed position, with a row for each direction of the field. An element's sites are numbered in the structure's order.", "The remaining notes are on the crystal's structure and ground state.", "The gap in r²SCAN is typically 20 to 30% too narrow, by our tests."], "caution": "Some of these results are doubtful; see the notes after them.", "values": {"electronic_permittivity": 2.22, "refractive_index": 1.49, "principal_refractive_indices": [1.485, 1.485, 1.499], "birefringence": 0.014, "reflectance_below_the_gap": 0.039, "electronic_polarisability_Å3_per_formula_unit": 15.4, "electronic_permittivity_tensor": [[2.2, 0, 0], [0, 2.2, 0], [0, 0, 2.25]], "born_charges_e": [{"site": "Rb", "mean": 1.24, "tensor": [[1.11, 0, 0], [0, 1.11, 0], [0, 0, 1.49]]}, {"site": "Zn", "mean": 2.47, "tensor": [[2.61, 0, 0], [0, 2.61, 0], [0, 0, 2.18]]}, {"site": "P", "mean": 3.54, "tensor": [[3.15, 0, 0], [0, 3.6, -0.52], [0, -0.26, 3.87]]}, {"site": "O1", "mean": -1.77, "tensor": [[-1.1, 0, 0], [0, -1.58, -1.07], [0, -1.32, -2.63]]}, {"site": "O2", "mean": -1.5, "tensor": [[-2.28, 0.24, 0.21], [0.11, -0.99, -0.07], [0.24, -0.12, -1.24]]}]}, "structure": {"cell": {"a": 10.273, "c": 7.351}, "sites": [["Rb", "3a", 0, 0, 0], ["Zn", "3b", 0, 0, 0.5], ["P", "9d", 0.4298, 0, 0], ["O", "9e", 0.3422, 0, 0.5], ["O", "18f", 0.0921, 0.9033, 0.3342]], "relaxed_in": "r²SCAN", "starting_structure": "a calculated one from the Materials Cloud three-dimensional crystals database, as copied in the data set Massive Atomic Diversity"}, "ground_state": {"method": "r²SCAN", "program": "dft", "energy_above_hull_meV_per_atom": 8, "magnetic_order": "none"}, "notes_on_the_results": {"notes": ["The structure's stability wasn't tested in HSE06. In r²SCAN a vibration at Γ is imaginary, at 81i cm⁻¹.", "The remaining notes are on the crystal's structure and ground state.", "The crystal lies 8 meV per atom above another structure of this formula, one from OQMD in space group R3."]}, "run_times": {"this_property": ["HSE06 single point (14 atoms, 3×3×3 k-mesh): 14 s on 16 vCPUs (AMD EPYC).", "HSE06 DFPT permittivity and Born charges with their ground state (14 atoms, 3×3×3 k-mesh, further k-points of its own for the field's response): 55 s on 16 vCPUs (AMD EPYC).", "Together these used 18 vCPU-minutes."]}}